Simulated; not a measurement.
{"formula": "AgCo(SO4)2", "space_group": "P-1", "property": "magnetic ordering temperature, exchange couplings and magnons", "method": {"name": "r²SCAN+U (U = 2.3 eV on Co) fit to collinear orders' energies, with a classical Monte Carlo", "program": "The DFT code and UppASD 6.0.2", "known_error": "On oxides and fluorides with a U it was mostly too low, and came within a quarter of the measured ordering temperature for 7 of 9 in our first test but only 1 of 11 in a second, where it gave 0.1 to 2 times the measured one, and it was far too high for a ferromagnetic iodide."}, "notes": ["These values belong to the calculated collinear order, which may well not be the real one, and another order would have others.", "The couplings are from the energies of collinear orders, with the relaxed crystal held. 17 runs were made, in cells of up to 48 atoms. The k-meshes have 36 to 72 points.", "The Curie–Weiss temperature is much rougher than an ordering temperature, and can have the wrong sign where couplings compete.", "A coupling's neighbours are the number of such pairs that an atom of its first site has, on average.", "With the same couplings, quantum spins S would have mean-field and Curie–Weiss temperatures (S + 1)/S times as large as these classical ones.", "With a U the couplings and magnons may still be too strong. Classical spins order too low, which can hide that in the temperature.", "The remaining notes are on the crystal's structure and ground state.", "The crystal's structure is within 0.1 Å of space group R-3.", "In our tests on oxides, the gap in r²SCAN with a U missed measured ones by 0.5 eV on average, and was about as often too wide as too narrow.", "r²SCAN+U can choose the wrong magnetic order, or give one to a crystal that really has none.", "With a U, an order of the d orbitals can distort a crystal far more than it really does."], "caution": "Some of these results are doubtful; see the notes after them.", "structure": {"cell": {"a": 4.674, "b": 4.717, "c": 7.769, "alpha": 90.38, "beta": 107.23, "gamma": 119.66}, "sites": [["Ag", "1a", 0, 0, 0], ["Co", "1g", 0, 0.5, 0.5], ["S", "2i", 0.4884, 0.2404, 0.7324], ["O", "2i", 0.1567, 0.2408, 0.6627], ["O", "2i", 0.2464, 0.4955, 0.3357], ["O", "2i", 0.3793, 0.6929, 0.068], ["O", "2i", 0.4261, 0.9133, 0.663]], "relaxed_in": "r²SCAN+U (U = 2.3 eV on Co)", "starting_structure": "a calculated one from the Alexandria database"}, "values": {"neel_temperature_K": 12, "mean_field_temperature_K": 31, "curie_weiss_temperature_K": -19, "model_keeps_the_order": true, "magnon_bandwidth_meV": 4.7, "fastest_magnon_speed_km_per_s": 2.2, "mean_spins_with_what_they_induce_μB": {"Co": 4.0}, "chief_couplings": [{"pair": "Co–Co", "distance_Å": 4.67, "neighbours": 2, "spins": "opposed", "J_meV": -0.46}, {"pair": "Co–Co", "distance_Å": 4.72, "neighbours": 2, "spins": "opposed", "J_meV": -2.74}, {"pair": "Co–Co", "distance_Å": 4.72, "neighbours": 2, "spins": "parallel", "J_meV": 0.76}]}, "ground_state": {"method": "r²SCAN+U", "program": "dft", "energy_above_hull_meV_per_atom": 46, "magnetic_order": "antiferromagnetic", "kind_of_order_is_decided_in_this_method": false}, "notes_on_the_results": {"notes": ["They are fitted to E = −Σ J e·e over pairs of unit vectors, so a positive J favours parallel spins. There are 7 couplings, out to 8.1 Å, which take in those of longer bonds. Of the couplings, 4 are too small to tell from none, and taken as none. The fit has no separate term for one bond within that reach, at 8.12 Å, so its coupling is either missing or taken in by others. The fit misses the energies by 0.03 meV per spin, where those energies span 7.0 meV per spin.", "All of one atom's couplings add up to: Co +7.90 meV. In such a sum each counts as positive where it favours this order. In the model, parallel spins lie 6.4 meV per spin above this order, with the structure held.", "In the model this order is stable against every small turn, so no spiral, canting or other order lies lower.", "In one direction its order has next to no stiffness, since its layers or chains are hardly coupled or since couplings cancel, and a lone layer or chain of such spins never quite orders. So the Monte Carlo's figure is only an estimate: the temperature at which the order spreads across the finite sample that was simulated, or across one of its layers. Whether and where the real crystal orders would depend on its anisotropy and on quantum fluctuations, which are left out.", "The magnons are from linear spin-wave theory without anisotropy. The long waves' speed in the slowest direction couldn't be settled.", "The remaining notes are on the crystal's structure and ground state.", "The crystal's relaxation began in space group R-3 with 12 atoms in the primitive cell, and didn't keep that symmetry.", "Another structure of this formula, one built by analogy with a form of AgRhS₂O₈, in space group C2/m, lies 43 meV per atom below the crystal."]}, "run_times": {"this_property": ["r²SCAN+U single point, 17 runs (spin-polarised): from 21 s (24 atoms, 72 k-points) to 73 s (48 atoms, 36 k-points) on 16 vCPUs (AMD EPYC), summing to 13 min.", "UppASD, classical Heisenberg Monte Carlo temperature scan with the model's ground state and spin waves (2 spins and 6 couplings per cell, supercells of some thousands of spins): 19 s on 16 vCPUs (Intel Xeon).", "Together these used 3.4 vCPU-hours."]}}